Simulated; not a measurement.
{"step": "CH2NH* → CH2N* + H*", "face": "C49-TiSi₂(021)", "about": "Part of a network of reactions for the thermal atomic layer deposition of TiSi2 on itself. The slab was cut from the crystal at rev-vdW-DF2's lattice (a = 3.537, b = 13.585, c = 3.572 Å), and is 8.6 Å thick, with its lowest 56% of atoms held and Si outermost. In rev-vdW-DF2 it had the lowest surface energy, by only 0.1%, of 34 endings of 9 low-index faces that aren't polar, each in its smallest cell, at chemical potentials midway between those of the film's equilibria with its two neighbouring solids. In rev-vdW-DF2's tests of this slab with Cl, CO and an adatom, a finer k-mesh than the energies' moved an energy of adsorption by up to 0.010 eV (0.7%), a wider cell (where the site was the same) by 0.01 eV (0.8%), and more held layers by 0.04 eV (3.3%), where the percentages are of those energies' mean size. By rev-vdW-DF2's static energies this ending would take up more Si even at the film's Si-poor limit, so a lone fragment here binds to a face that would probably be partly covered. The solid TiSi2 of a cycle's reactions is the usual form, against which this one's static energy is -0.015 eV an atom in rev-vdW-DF2. The film is taken to be this form of the crystal, though it may grow in another, or be amorphous.", "method": "Plane-wave PAW DFT in our DFT code. rev-vdW-DF2 made the structures and vibrations, from starts that learned potentials proposed, and r²SCAN+rVV10, optB88-vdW and RPBE are single points on those structures. optB88-vdW is close kin to rev-vdW-DF2, so their agreement shows little, and RPBE has no dispersion, so it binds large fragments too weakly. A star marks what is adsorbed. Each fragment is alone in its cell on a clean face, where a film that grows is crowded and rough. Energies are electronic, with no zero-point energy unless they say so. The slab is Ti30Si60, with its lowest 50 atoms held, in a cell of 1.36 nm² by 25 Å, with a dipole correction. Its k-mesh is 2×2 shifted for structures and 3×3 for energies, which are extrapolated from a Gaussian smearing of 0.2 eV. Each energy had a search for lower electronic states. rev-vdW-DF2's also tested for a magnet, and the other methods have spin only where it found one. Wavenumbers are with the slab held still, so by the reduced mass the stretch of a bond to one of its atoms is too low, by up to about half where that atom is much the lighter. Reactants and products are each at their lowest found, and apart, from runs that aren't among those timed here. Free molecules and solids were relaxed in rev-vdW-DF2 too, in cells and meshes of their own, and each method has one cutoff for them and the slab. Atoms count as bonded within 1.22 times the sum of their covalent radii plus 0.1 Å, and hollows of different stacking aren't told apart.", "search": "The learned potential PET-MAD began 18 scans and 40 guesses with the bonds half made, and refined the lowest, which it also tried at 24 other places. Another learned potential climbed from 32 copies of the lowest tops. DFT tried 3 of the lowest paths, and a lower one may exist. Moves between sites and conformers are taken to be faster than the step. One calculator jumped between all these structures, which is the likely cause of any warning on its trajectory's energy.", "known_errors": ["Against 15 barriers of small molecules on Ru, Rh, Ir and NiAl, derived from measurements (three are those of functionals that match molecular beams, one of them RPBE), the mean absolute error was 0.41 eV (46% of the mean size) in rev-vdW-DF2, 0.50 (55%) in r²SCAN+rVV10, 0.35 (39%) in optB88-vdW and 0.16 (18%) in RPBE. On average rev-vdW-DF2 put the 7 from the gas 0.56 eV (77%) too low, the 5 splittings on the surface 0.29 eV (31%) too low and the 3 recombinations 0.28 eV (22%) too high. In rev-vdW-DF2, 29 differences between them of over 0.2 eV (0.87 on average) were 58% off, and 86% had the right sign. So rev-vdW-DF2 missed our pass mark (0.2 eV and 25%, with differences under 50% off and 85% right in sign). RPBE met it. Trends between faces are barely tested. No measured case had a halogen, a precursor or a large ligand, or was on Mo or a silicide.", "A random 162 steps were searched again on PET-MAD alone, about three times as hard and from another seed. In rev-vdW-DF2 its top was over 0.1 eV lower (about 14% of a typical barrier) in 24, and that much higher in 11. Only 10 of the lower ones were converged saddles that lead to the products, and those were at most 0.5 eV lower.", "As a test of the program alone, VASP made r²SCAN+rVV10 single points on the same structures for 1099 steps of smaller fragments without spin. Its barriers differed from our DFT code's by a mean 0.004 eV (0.6% of their mean size), and by at most 0.03."], "outcome": "The top is a saddle that was converged on DFT's forces, with a negative curvature along its mode. DFT relaxations from its two sides gave the structures before and after it. Those could stop at 0.05 eV/Å, so either may be a shelf and no true minimum.", "top_above_the_reactants_eV": {"rev-vdW-DF2": 0.85, "r²SCAN+rVV10": 0.99, "optB88-vdW": 0.95, "RPBE": 1.01, "range": "0.16 eV, 17% of their mean size (0.14 eV without RPBE)"}, "top_above_the_free_molecule_eV": {"rev-vdW-DF2": -1.06, "r²SCAN+rVV10": -1.14, "optB88-vdW": -0.97, "RPBE": -0.09, "range": "1.05 eV, 129% of their mean size (0.17 eV without RPBE)", "signs": "agree"}, "reaction_energy_eV": {"rev-vdW-DF2": -0.29, "r²SCAN+rVV10": -0.22, "optB88-vdW": -0.24, "RPBE": -0.12, "range": "0.17 eV, 78% of their mean size (0.07 eV without RPBE)", "signs": "agree"}, "rates": {"about": "By transition-state theory, at kT/h over the highest in free energy of the top and the two sides, with no tunnelling, diffusion or count of equivalent paths. Where two fragments meet, a constant is per site, and is to be multiplied by both coverages. The adsorbate's atoms vibrate harmonically on a rigid slab, with imaginary modes and those under 50 cm⁻¹ raised to that, which understates the entropy of what is loosely bound.", "°C": [200, 300, 400], "forward": {"rev-vdW-DF2_zero_point_change_to_the_top_eV": -0.18, "rev-vdW-DF2_prefactor_over_the_top_at_300_°C_per_s": "1.0e+13", "log10_rate_constant_per_s": {"rev-vdW-DF2": [5.9, 7.2, 8.1], "r²SCAN+rVV10": [4.4, 5.9, 7.0], "optB88-vdW": [4.8, 6.3, 7.4], "RPBE": [4.1, 5.7, 6.9], "range": [1.8, 1.5, 1.2], "range_without_RPBE": [1.5, 1.3, 1.1]}}, "backward": {"rev-vdW-DF2_zero_point_change_to_the_top_eV": -0.04, "rev-vdW-DF2_prefactor_over_the_top_at_300_°C_per_s": "8.1e+12", "log10_rate_constant_per_s": {"rev-vdW-DF2": [1.2, 3.3, 4.7], "r²SCAN+rVV10": [0.5, 2.7, 4.2], "optB88-vdW": [0.7, 2.8, 4.4], "RPBE": [1.2, 3.3, 4.8], "range": [0.7, 0.6, 0.6], "range_without_RPBE": [0.7, 0.6, 0.5]}}, "from_the_gas": {"about": "Of an ideal gas that is trapped at every collision, and then either leaves or takes this step, on 15 sites a nm².", "collisions_per_site_and_s_at_10_Pa": [15000.0, 14000.0, 13000.0], "log10_chance_per_collision": {"rev-vdW-DF2": [0.0, 0.0, 0.0], "r²SCAN+rVV10": [0.0, 0.0, 0.0], "optB88-vdW": [0.0, 0.0, 0.0], "RPBE": [-2.9, -3.2, -3.3], "range": [2.9, 3.2, 3.3], "range_without_RPBE": [0.0, 0.0, 0.0]}}}, "in_rev-vdW-DF2": {"apart": {"CH2NH*": "C to 1 Si; N to 2 Ti", "CH2N*": "C to 1 Si and 1 Ti; N to 1 Si and 2 Ti", "H*": "H to 1 Si"}, "along_the_path": {"before": {"eV_against_the_top_on_the_structures_mesh": -0.34, "parting_N4–H5_Å": 1.04, "bonded": "C to 1 Si and 1 Ti; N to 1 Si and 1 Ti"}, "top": {"eV_against_the_top_on_the_structures_mesh": 0.0, "parting_N4–H5_Å": 1.35, "bonded": "C to 1 Si and 1 Ti; N to 1 Si and 2 Ti; H to 1 Ti"}, "after": {"eV_against_the_top_on_the_structures_mesh": -1.06, "parting_N4–H5_Å": 2.62, "bonded": "C to 1 Si and 1 Ti; N to 1 Si and 2 Ti; H to 1 Si"}}, "at_the_top": {"bonds_to_the_slab_Å": {"C1–Si(s)": [2.2], "C1–Ti(s)": [2.35], "N4–Si(s)": [1.83], "N4–Ti(s)": [2.22, 2.33], "H5–Ti(s)": [1.91]}, "own_bonds_Å": {"C1–H2": 1.1, "C1–H3": 1.1, "C1–N4": 1.46, "N4–H5": 1.35}, "bader_charge_e": -1.43, "bader_charges_e": {"C1": -0.16, "H2": 0.06, "H3": 0.07, "N4": -1.45, "H5": 0.05}, "work_function_eV": {"clean": 4.95, "with_it": 4.6}, "d_band_centre_of_the_bonded_atoms_when_clean_eV": 1.01, "largest_move_of_a_slab_atom_Å": 0.21, "wavenumbers_cm-1": "1266i 238 266 329 395 471 612 874 906 1089 1143 1368 1538 2938 3011", "structure_Å": "C1 0.00 0.00 0.97; H2 0.95 -0.15 1.50; H3 -0.84 -0.25 1.63; N4 -0.14 1.35 0.43; H5 -1.49 1.34 0.42; Ti(s) 1.07 0.29 -1.11; Si(s) -0.57 -1.62 -0.40; Ti(s) -1.48 2.50 -1.10; Si(s) 1.03 2.74 0.17"}}, "notes": ["No barrier was sought between the gas and its adsorbed state."], "doubts": ["Some of these results are doubtful; see the notes after them."], "notes_on_the_results": {"doubts": ["CH2NH* moves an atom of the slab by 1.02 Å, so it doesn't simply lie on the face as that was cut."]}, "run_times": ["a search for a fragment's poses with the learned potential PET-MAD (95 atoms): 268 s on 16 vCPUs (AMD EPYC).", "a search for a step's saddles with the learned potential PET-MAD (95 atoms): 1,338 s on 16 vCPUs (Intel Xeon).", "rev-vdW-DF2 search for a saddle and its ends in our DFT code, with the learned potential PET-MAD choosing the steps (95 atoms): 1,148 s on 16 vCPUs (Intel Xeon).", "rev-vdW-DF2 relaxation of a slab in our DFT code (90 atoms): 52 s on 16 vCPUs (Intel Xeon).", "rev-vdW-DF2 single point on a slab in our DFT code, with a search for lower electronic states, 3 runs (90 to 95 atoms): 31 to 283 s each on 16 vCPUs (AMD EPYC, Intel Xeon).", "r²SCAN+rVV10 single point on a slab in our DFT code, with a search for lower electronic states, 2 runs (90 to 95 atoms): 119 to 132 s each on 16 vCPUs (AMD EPYC).", "optB88-vdW single point on a slab in our DFT code, with a search for lower electronic states, 2 runs (90 to 95 atoms): 33 to 74 s each on 16 vCPUs (AMD EPYC, Intel Xeon).", "RPBE single point on a slab in our DFT code, with a search for lower electronic states, 2 runs (90 to 95 atoms): 44 to 98 s each on 16 vCPUs (AMD EPYC, Intel Xeon).", "searches for saddles and their ends with a learned potential, and not DFT (95 atoms): 17 s on one shared H100.", "rev-vdW-DF2 force constants of an adsorbate by finite differences in our DFT code (95 atoms): 1,195 s on 16 vCPUs (Intel Xeon)."]}